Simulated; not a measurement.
{"conductor": "Mo (bcc)", "grain_boundary": "asymmetric 35.4° boundary (1 -4 1)/(-11 -4 5) (Σ27)", "guest": "O", "series": ["One O atom in each repeat of the asymmetric 35.4° boundary (1 -4 1)/(-11 -4 5) (Σ27) of Mo (bcc)"], "method_of_the_energies": "Plane-wave PAW DFT in our DFT code, at 0 K, without vibrations or spin–orbit coupling. The periodic cell has 250 atoms, and two boundaries about 16 Å apart, which an inversion makes alike. r²SCAN relaxed its atoms (to 0.015 eV/Å, on a coarser mesh, and without the program's test for saddles) and its third vector. The energies are single points on a mesh of 16 k-points in the whole zone, in a single layer along the normal, with a Gaussian smearing of 0.15 eV extrapolated to none, and with the search for lower electronic states on. Those in PBEsol and RPBE are on r²SCAN's structures, scaled evenly to each method's own bulk volume. The plane waves fade out smoothly around 540 eV in r²SCAN, 510 eV in PBEsol and 510 eV in RPBE. The segregation energy is the cost of moving the guest to the boundary from the perfect crystal, so a negative one favours the boundary. In the perfect crystal the guest has the lowest of 3 forms that r²SCAN relaxed, in holes that a learned potential proposed or in an atom's place. That cell is fixed, and has 144 sites and 64 k-points. Any of the host's atoms that are gained or lost count at the bulk's energy. The clean boundary has the same cutoffs and k-points.", "method_of_the_resistance": "Landauer transmission at zero bias between two semi-infinite perfect crystals, from plane-wave PAW DFT in our DFT code, in r²SCAN, PBEsol and LAK (the meta-GGA of Lebeda, Aschebrock and Kümmel), all on one structure. The junction's potential comes from a slab of 367 atoms, with about 15 Å or more of each crystal, k-points that span 38 Å or more, a Gaussian smearing of 0.1 eV and no search for lower electronic states. Each crystal's potential comes from a bulk run of its own. The plane waves fade out smoothly around 540 eV in r²SCAN, 510 eV in PBEsol and 570 eV in LAK. The conductance per area, G, is averaged over the electrons' energies at 300 K, with the atoms at rest, and is summed over 42 inequivalent k-points in r²SCAN, on a fixed mesh of 10×8. With G₁ and G₂ the perfect crystals' ballistic conductances, the specific resistance is 1/G − (1/G₁ + 1/G₂)/2, a formula that takes the arriving electrons' directions to be randomised. 1 fΩ m² is 10⁻¹⁵ Ω m². The junction is one boundary of the periodic cell, cut midway to the next on each side, and not relaxed again. The program's second, refined self-consistent run was left out.", "structure_found_by": "The clean boundary is the lowest that r²SCAN relaxed after a search on learned potentials. The learned potential PET-MAD relaxed one O atom in each of 211 of the boundary's holes, which gave 87 unlike sites that lie within 4 Å of its plane and beside a disturbed atom. This series takes that potential's three lowest, and others spread evenly over its ranks. This one was number 8 from the lowest, and r²SCAN relaxed it, with no annealing. The guests repeat with the cell.", "tests": "For three lone O and C atoms at such boundaries in Ru and Cu, finer meshes at the boundary changed the segregation energy by at most 0.025 eV (2.5%). A finer sum over k-points, with 15 Å of each crystal in place of 11, changed the added resistance by at most 3% of itself. Thicker grains weren't tested with a guest. Without one, grains about 1.7 times as thick changed the resistance by 7% in MoSi2, by 4% in Cu and by under 2% in seven other conductors. On 15 ordered grain boundaries in 11 conductors, 25 Å of each crystal in the slab changed the resistance by at most 0.5%. As a second code, SIESTA with TBtrans repeated 21 of our smaller general boundaries and faults in PBEsol, on the same structures and by the same formula. Of those, 9 had guests, and all were drawn at random. Our DFT code's whole resistance differed from SIESTA's by a median 0.9%, and by at most 19%.", "lab_check": "We found no usable measurement of what a known amount of an impurity adds to a boundary's resistance. On elemental metals' clean boundaries this method missed its lab check, as in earlier studies, since real polycrystals resisted up to several times as much. These energies haven't been compared with measurements.", "geometry": {"chosen": "At random, from the boundaries with unlike planes on the two sides that fit a small periodic cell, are turned by over 15° and lie over 10° from a symmetric one, leaving out those near Σ3 to Σ11. It stands for a general boundary, but isn't a draw from a real film's.", "lower grain": {"plane": "(1 -4 1)", "along_x": "[-1 -1 -3]"}, "upper grain": {"plane": "(-11 -4 5)", "along_x": "[-1 -1 -3]"}, "disorientation_deg": 35.4, "that_smallest_equivalent_rotation's_axis_from_the_boundary's_normal_deg": 18, "sigma": 27, "largest_strain_of_either_grain_in_the_plane_percent": 0.0, "r²SCAN_lattice_constants_A": [3.151, 3.151, 3.151]}, "guests_per_nm2": 0.79, "segregation_energy_eV": {"r²SCAN": -2.47, "PBEsol": -2.46, "RPBE": -2.34}, "resistance": {"r²SCAN": {"specific_resistance_fOhm_m2": 0.983, "conductance_per_fOhm_m2": 0.5545, "perfect_crystal's_ballistic_conductance_per_fOhm_m2": {"lower grain": 1.23, "upper grain": 1.21}, "percent_of_channels_reflected": {"lower grain": 54.9, "upper grain": 54.2}, "percent_that_must_reflect_for_want_of_a_channel_at_the_same_wavevector_of_this_cell": {"lower grain": 3.0, "upper grain": 2.0}, "change_in_the_resistance_on_every_other_k_point_percent": 0.1}, "PBEsol": {"specific_resistance_fOhm_m2": 0.945, "conductance_per_fOhm_m2": 0.575, "perfect_crystal's_ballistic_conductance_per_fOhm_m2": {"lower grain": 1.27, "upper grain": 1.25}, "percent_of_channels_reflected": {"lower grain": 54.7, "upper grain": 54.0}, "percent_that_must_reflect_for_want_of_a_channel_at_the_same_wavevector_of_this_cell": {"lower grain": 3.0, "upper grain": 2.0}, "change_in_the_resistance_on_every_other_k_point_percent": 0.4}, "LAK": {"specific_resistance_fOhm_m2": 1.03, "conductance_per_fOhm_m2": 0.5307, "perfect_crystal's_ballistic_conductance_per_fOhm_m2": {"lower grain": 1.19, "upper grain": 1.16}, "percent_of_channels_reflected": {"lower grain": 55.3, "upper grain": 54.4}, "percent_that_must_reflect_for_want_of_a_channel_at_the_same_wavevector_of_this_cell": {"lower grain": 4.0, "upper grain": 2.0}, "change_in_the_resistance_on_every_other_k_point_percent": -0.5}}, "its_range_across_methods_as_percent_of_their_mean": 8.9, "resistivity_that_one_such_boundary_across_a_line_every_10_nm_would_add_uOhm_cm": {"r²SCAN": 9.83, "PBEsol": 9.45, "LAK": 10.3}, "the_clean_boundary": {"r²SCAN_energy_J_m2": 2.17, "specific_resistance_fOhm_m2": {"r²SCAN": 0.944, "PBEsol": 0.908, "LAK": 0.996}}, "added_resistance": {"fOhm_m2": {"r²SCAN": 0.039, "PBEsol": 0.037, "LAK": 0.037}, "as_percent_of_the_clean": {"r²SCAN": 4.1, "PBEsol": 4.1, "LAK": 3.7}, "agreement": "Every method has the resistance rise.", "fOhm_m2_on_every_other_k_point": {"r²SCAN": 0.041, "PBEsol": 0.039, "LAK": 0.037}}, "the_boundary": {"about": "In r²SCAN, against the perfect crystal with as many atoms. An atom is disturbed if its dozen or so nearest neighbours lie, as a root mean square, over 0.27 Å from their places on either side. Those counts, the distances and the holes are of the host's atoms alone. A guest's neighbours reach to 1.25 times its shortest bond to another element, allowing for the atoms' sizes.", "guests": [{"height_over_the_boundary's_plane_A": 0.3, "neighbours_A": [["Mo", 2.06], ["Mo", 2.07], ["Mo", 2.17], ["Mo", 2.18], ["Mo", 2.22]], "Voronoi_volume_A3": 11.8, "Bader_charge_e": -1.26}], "the_guest_in_the_bulk": {"sort": "an added atom", "neighbours_A": [["Mo", 1.94], ["Mo", 1.94], ["Mo", 2.12], ["Mo", 2.2], ["Mo", 2.28], ["Mo", 2.42]], "Voronoi_volume_A3": 9.8, "Bader_charge_e": -1.28}, "farthest_that_a_host_atom_moved_A": 0.41, "with_the_guests": {"repeat's_area_A2": 126.3, "excess_volume_A3_per_A2": 0.26, "disturbed_atoms_per_nm2": 29.3, "thickness_of_their_layer_A": 5.4, "change_in_pairs_within_3.8_A_per_nm2": {"Mo–Mo": -9.5}, "shortest_distances_A": {"Mo–Mo": {"here": 2.4, "in_the_bulk": 2.73}}, "roomiest_hole's_distance_to_its_atoms_A": {"here": 2.33, "in_the_bulk": 1.76}}, "clean": {"repeat's_area_A2": 126.3, "excess_volume_A3_per_A2": 0.23, "disturbed_atoms_per_nm2": 28.5, "thickness_of_their_layer_A": 4.8, "change_in_pairs_within_3.8_A_per_nm2": {"Mo–Mo": -9.5}, "shortest_distances_A": {"Mo–Mo": {"here": 2.41, "in_the_bulk": 2.73}}, "roomiest_hole's_distance_to_its_atoms_A": {"here": 2.3, "in_the_bulk": 1.76}}}, "structure": {"repeat_in_the_plane_A": [[10.4499, 0.0, 0.0], [0.475, 12.0915, 0.0]], "lower_crystal": {"fills_the_heights_below_A": 0.0, "vectors_A": [[-1.9, -4.0305, 0.0], [5.225, 0.0, 0.0], [-2.85, -1.1196, 0.7426]], "atoms_A": [["Mo", 7.837, 8.621, -0.371]]}, "atoms_between_A": [["Mo", 3.097, 3.472, 0.304], ["Mo", 8.319, 3.472, 0.316], ["Mo", 1.66, 11.531, 0.383], ["Mo", 6.888, 11.532, 0.387], ["Mo", 10.202, 7.499, 0.411], ["Mo", 4.981, 7.497, 0.414], ["Mo", 0.248, 2.349, 1.073], ["Mo", 5.472, 2.347, 1.074], ["Mo", 2.129, 6.387, 1.122], ["Mo", 7.358, 6.39, 1.142], ["Mo", 4.037, 10.401, 1.172], ["Mo", 9.26, 10.401, 1.176], ["Mo", 2.613, 1.227, 1.813], ["Mo", 4.503, 5.268, 1.817], ["Mo", 7.838, 1.228, 1.819], ["Mo", 9.726, 5.272, 1.821], ["Mo", 6.399, 9.286, 1.924], ["Mo", 1.174, 9.285, 1.924], ["Mo", 6.883, 4.154, 2.517], ["Mo", 1.657, 4.149, 2.521], ["Mo", 10.214, 0.107, 2.596], ["Mo", 4.99, 0.108, 2.599], ["Mo", 3.542, 8.173, 2.656], ["Mo", 8.769, 8.167, 2.683], ["Mo", 9.276, 3.034, 3.247], ["Mo", 4.05, 3.031, 3.25], ["Mo", 2.604, 11.073, 3.363], ["Mo", 7.829, 11.07, 3.375], ["Mo", 0.677, 7.056, 3.379], ["Mo", 5.903, 7.06, 3.396], ["Mo", 1.246, 1.899, 4.023], ["Mo", 6.471, 1.906, 4.025], ["Mo", 3.074, 5.964, 4.047], ["Mo", 8.284, 5.974, 4.106], ["Mo", 4.98, 9.931, 4.182], ["Mo", 10.205, 9.916, 4.19], ["Mo", 0.211, 4.814, 4.695], ["Mo", 5.408, 4.822, 4.741], ["Mo", 8.813, 0.803, 4.76], ["Mo", 3.584, 0.816, 4.765], ["Mo", 7.285, 8.779, 4.953], ["Mo", 2.059, 8.766, 4.956], ["Mo", 7.873, 3.84, 5.388], ["Mo", 2.669, 3.854, 5.389], ["Mo", 1.226, 11.797, 5.53], ["Mo", 6.461, 11.796, 5.547], ["Mo", 4.406, 7.635, 5.718], ["Mo", 9.629, 7.607, 5.763], ["Mo", 5.16, 2.595, 6.12], ["Mo", 10.391, 2.591, 6.122], ["Mo", 3.459, 10.513, 6.254], ["Mo", 8.699, 10.491, 6.274], ["Mo", 1.526, 6.317, 6.306], ["Mo", 6.552, 6.282, 6.455], ["Mo", 7.768, 2.178, 7.11], ["Mo", 2.57, 2.221, 7.14], ["Mo", 6.037, 9.848, 7.388], ["Mo", 0.854, 9.873, 7.417], ["O", 10.312, 6.436, 7.523], ["Mo", 4.289, 0.22, 7.539], ["Mo", 9.532, 0.214, 7.541], ["Mo", 8.772, 5.059, 7.579], ["Mo", 3.932, 5.177, 7.607], ["Mo", 2.7, 7.862, 7.788], ["Mo", 7.758, 7.938, 7.807], ["Mo", 5.197, 2.997, 8.512], ["Mo", 10.398, 2.979, 8.514], ["Mo", 1.397, 0.545, 8.601], ["Mo", 6.612, 0.535, 8.609], ["Mo", 10.114, 8.106, 8.915], ["Mo", 4.907, 8.043, 8.929], ["Mo", 3.34, 10.43, 8.939], ["Mo", 8.568, 10.434, 8.938], ["Mo", 6.283, 5.748, 9.178], ["Mo", 1.066, 5.77, 9.207], ["Mo", 2.374, 3.498, 9.524], ["Mo", 7.6, 3.462, 9.552], ["Mo", 9.0, 1.165, 9.899], ["Mo", 3.772, 1.174, 9.901], ["Mo", 5.718, 10.897, 10.072], ["Mo", 0.499, 10.906, 10.079], ["Mo", 1.936, 8.615, 10.261], ["Mo", 7.16, 8.612, 10.288], ["Mo", 3.382, 6.311, 10.418], ["Mo", 8.587, 6.318, 10.449], ["Mo", 9.976, 4.055, 10.768], ["Mo", 4.753, 4.038, 10.779], ["Mo", 0.953, 1.669, 11.077], ["Mo", 6.174, 1.658, 11.088], ["Mo", 2.859, 11.447, 11.327], ["Mo", 8.08, 11.446, 11.336], ["Mo", 9.538, 9.123, 11.519], ["Mo", 4.312, 9.116, 11.521], ["Mo", 0.519, 6.837, 11.686], ["Mo", 5.733, 6.836, 11.724], ["Mo", 1.915, 4.53, 11.991], ["Mo", 7.138, 4.531, 11.995], ["Mo", 3.329, 2.225, 12.28], ["Mo", 8.556, 2.219, 12.285], ["Mo", 10.459, 11.966, 12.544], ["Mo", 5.232, 11.964, 12.546], ["Mo", 1.453, 9.649, 12.767], ["Mo", 6.678, 9.654, 12.775], ["Mo", 2.874, 7.344, 12.969], ["Mo", 8.106, 7.342, 12.975], ["Mo", 4.291, 5.063, 13.222], ["Mo", 9.519, 5.063, 13.231], ["Mo", 0.482, 2.742, 13.495], ["Mo", 5.704, 2.739, 13.504], ["Mo", 1.915, 0.41, 13.771], ["Mo", 7.141, 0.409, 13.777], ["Mo", 9.048, 10.169, 14.013], ["Mo", 3.822, 10.17, 14.014], ["Mo", 5.25, 7.87, 14.238], ["Mo", 10.476, 7.873, 14.241], ["Mo", 1.443, 5.577, 14.459], ["Mo", 6.666, 5.577, 14.473], ["Mo", 8.086, 3.266, 14.727], ["Mo", 2.859, 3.265, 14.728], ["Mo", 9.516, 0.935, 14.991], ["Mo", 4.29, 0.935, 14.993], ["Mo", 6.199, 10.701, 15.248], ["Mo", 0.977, 10.701, 15.25], ["Mo", 2.397, 8.392, 15.492], ["Mo", 7.62, 8.392, 15.494]], "upper_crystal": {"fills_the_heights_above_A": 15.605, "vectors_A": [[-5.225, 0.0, 0.0], [-0.475, -12.0915, 0.0], [1.425, -2.3138, 0.2475]], "atoms_A": [["Mo", 7.619, 8.401, 15.482]]}}, "run_times": ["relaxations of the guest in the boundary's holes, on the learned potential PET-MAD (250 atoms): 945 s on 32 vCPUs (AMD EPYC).", "r²SCAN relaxation of the boundary with its guest, in our DFT code (250 atoms): 26 s on one H200.", "r²SCAN single points of the grains' perfect crystals, in our DFT code, 2 runs (1 atoms): 8 to 16 s each on one H200.", "r²SCAN relaxation of the clean boundary, in our DFT code (248 atoms): 13 s on one H200.", "relaxations of the guest in the perfect crystal's holes, on the learned potential PET-MAD (145 atoms): 72 s on 32 vCPUs (AMD EPYC).", "r²SCAN relaxation of the guest in the perfect crystal, in our DFT code, 3 runs (144 to 145 atoms): 22 to 33 s each on one H200.", "r²SCAN single point of the perfect supercell, in our DFT code, 2 runs (144 atoms): 8 to 79 s each on one H200.", "r²SCAN single point of the guest in the perfect crystal, in our DFT code (145 atoms): 90 s on one H200.", "PBEsol relaxation of the bulk, in our DFT code (1 atoms): 7 s on 16 vCPUs (AMD EPYC).", "PBEsol single point of the guest in the perfect crystal, in our DFT code (145 atoms): 57 s on one H200.", "PBEsol single point of the perfect supercell, in our DFT code (144 atoms): 38 s on one H200.", "RPBE relaxation of the bulk, in our DFT code (1 atoms): 9 s on 16 vCPUs (AMD EPYC).", "RPBE single point of the guest in the perfect crystal, in our DFT code (145 atoms): 58 s on one H200.", "RPBE single point of the perfect supercell, in our DFT code (144 atoms): 38 s on one H200.", "r²SCAN single point of the bicrystal with its guests, in our DFT code (250 atoms): 188 s on one H200.", "PBEsol single point of the bicrystal with its guests, in our DFT code (250 atoms): 99 s on one H100.", "PBEsol single points of the grains' perfect crystals, in our DFT code (1 atoms): 12 s on one H200.", "RPBE single point of the bicrystal with its guests, in our DFT code (250 atoms): 98 s on one H200.", "RPBE single points of the grains' perfect crystals, in our DFT code (1 atoms): 26 s on one H200.", "r²SCAN single point of the bicrystal, in our DFT code (248 atoms): 186 s on one H200.", "PBEsol single point of the bicrystal, in our DFT code (248 atoms): 91 s on one H200.", "RPBE single point of the bicrystal, in our DFT code (248 atoms): 102 s on one H200.", "r²SCAN transmission in our DFT code, 2 runs (366 to 367 atoms): 341 to 344 s each on one H200.", "PBEsol transmission in our DFT code, 2 runs (366 to 367 atoms): 310 to 330 s each on one H200.", "LAK transmission in our DFT code, 2 runs (366 to 367 atoms): 381 to 398 s each on one H200.", "r²SCAN relaxation of the boundary with its guests taken out again, in our DFT code (248 atoms): 22 s on one H200."]}